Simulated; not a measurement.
{"formula": "In3GaO6", "space_group": "R-3", "property": "surface energy and band edges", "of": {"face": "(1 0 -1 1)", "terminations": ["O, with In at 0.19 Å beneath it as cut", "O, with In at 0.31 Å, O at 0.64 Å and InO2 at 1.41 Å beneath it as cut"]}, "method": {"name": "r²SCAN on a slab", "program": "dft"}, "notes": ["The cut breaks 15.4 In–O (2.13 to 2.25 Å) and 2.6 Ga–O (1.98 Å) bonds per nm², for the two new faces together.", "The slab's two sides differ, so its energy and stress are their means, and any pair of numbers is in the order of the terminations.", "The slab is bare and stoichiometric. A learned potential (PET-OMat) chose its cut.", "The remaining notes are on the crystal's structure and ground state.", "The gap of an oxide of Zn, Cd, In or tetravalent Sn in r²SCAN is often half the real one."], "caution": "Some of these results are doubtful; see the notes after them.", "structure": {"cell": {"a": 8.94, "c": 10.578}, "sites": [["In", "18f", 0.0426, 0.2667, 0.2067], ["Ga", "3a", 0, 0, 0], ["Ga", "3b", 0, 0, 0.5], ["O", "18f", 0.0241, 0.2036, 0.4026], ["O", "18f", 0.0268, 0.185, 0.883]], "relaxed_in": "r²SCAN", "starting_structure": "a calculated one from the Alexandria database", "slab": {"atoms": 60, "thickness_A": 18.7, "surface_cell": {"a": 6.25, "b": 6.25, "gamma": 91.3}}}, "values": {"mean_surface_energy_J_per_m2": null, "ionisation_energy_eV": null, "electron_affinity_eV": null}, "ground_state": {"method": "r²SCAN", "program": "dft", "energy_above_hull_meV_per_atom": 20, "magnetic_order": "none"}, "notes_on_the_results": {"notes": ["As cut, the slab has an electric field inside, from a polar cut or from charge that passes between its sides, and it wasn't relaxed. Another termination of this face needn't have one. Such a field tilts a slab's levels, and makes its energy depend on its thickness. So its figures are unreliable, and none is given as a value."], "on_the_method": {"known_error": "None applies, since it gives no value."}}, "run_times": {"this_property": ["The learned potential PET-OMat, first guess at the structure, which DFT may not use (20 atoms): 11 s on 4 vCPUs (Intel Xeon).", "The learned potential PET-OMat, screening and relaxations of candidate slabs, 5 runs: from 2.0 min (at most 128 atoms, 1 face) to 5.5 min (at most 128 atoms, 13 faces) on 16 vCPUs, summing to 16 min.", "r²SCAN relaxation in a fixed cell, 6 runs (cell with vacuum): from 25 s (60 atoms, 6 k-points, 5 steps) to 2.3 min (120 atoms, 4 k-points, 8 steps) on 16 vCPUs (AMD EPYC), summing to 6.8 min.", "r²SCAN single point, 18 runs: from 14 s (40 atoms, 36 k-points) to 8.1 min (100 atoms, 63 k-points, cell with vacuum) on 16 vCPUs, summing to 31 min.", "r²SCAN single point, 3 runs (20 atoms): from 9 s (4×4×4 k-mesh) to 19 s (104 k-points) on 4 vCPUs, summing to 45 s.", "r²SCAN single point with band energies, 3 runs (cell with vacuum): from 96 s (100 atoms, 12 k-points, bands at 20 k-points) to 4.0 min (180 atoms, 8 k-points, bands at 11 k-points) on 16 vCPUs (AMD EPYC), summing to 7.4 min.", "r²SCAN single point with band energies, 2 runs (20 atoms, bands at 1 k-point): 8 s (54 k-points) and 10 s (32 k-points) on 4 vCPUs (AMD EPYC).", "HSE06 single point with band energies (20 atoms, 54 k-points, bands at 2 k-points): 40 s on 16 vCPUs (Intel Xeon).", "HSE06 single point, 2 runs (cell with vacuum): 24 min (80 atoms, 4 k-points) and 42 min (120 atoms, 2 k-points) on 32 vCPUs (AMD EPYC).", "HSE06 single point (60 atoms, 4 k-points, cell with vacuum): 10 min on 16 vCPUs (AMD EPYC).", "Together these used 55 vCPU-hours.", "These runs were for 6 cuts of its faces together."]}}